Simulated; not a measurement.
{"formula": "Rb2AgNp3S8", "space_group": "P1", "property": "orbital make-up of the electronic states", "method": {"name": "r²SCAN+rVV10, with Löwdin's projections of the states", "program": "our DFT code", "known_error": "In our tests on 61 crystals, our DFT code and VASP agreed within 0.05 eV on a centre and 1 point on a share nine times in ten, but another choice of orbitals often changes a share by 10 to 60% of itself, and typically moves a centre by 0.1 eV, or by 0.3 for an early metal's d and 0.7 for a metal's p."}, "notes": ["Our DFT code projects the states on free atoms' orbitals, made orthogonal by Löwdin's method, and our own script averages over energy, so counts and shares are approximate.", "A shell's centre is the mean energy of the middle 80% of its filled states, over all its element's atoms, and its marks are the means around their 10% and 90% points. Its count includes its share of the bonds, so a formally empty shell has one too.", "Energies are from the valence-band top, and states are counted down to −12 eV, or −17 for Rb 4p, Np 6d and S 3p. A shell may have gaps between its marks, so its centre is a mean and needn't be a level. Weight in a distant band can pull a mark far out, and the centre too.", "In reality the 5f states of Np are much changed by spin–orbit coupling and by correlation, which are left out, so their figures are only a rough guide.", "The shares of the highest filled and the lowest empty state are means over any states that are degenerate with them. Those within 0.3 eV can differ, since a flatter band nearby can outweigh that state.", "The rest of the states lies in shells that aren't named, such as most elements' outer s, or in no orbital, as between the atoms. Most metals' empty p shells aren't projected on, so their neighbours' counts and shares take in part of that weight.", "The d shell of Np is wide enough to take in part of the neighbours' states, so its weight in the filled states can be too high.", "These states are calculated without spin–orbit coupling, which would split Rb 4p.", "The remaining notes are on the crystal's structure and ground state.", "A partly filled 5f shell has several states in r²SCAN, and a calculation can end in one that is up to 0.1 eV per atom above the lowest, with another gap and another ranking of the magnetic orders. An order of the 5f electrons can distort a crystal far more here than it really does: in our tests it strained a cubic one by 3.5%.", "The ground state's moments on neptunium are the spins alone, without the orbital moments that spin–orbit coupling brings. The real moments on neptunium, and their order, may be quite different, or they may vanish.", "r²SCAN puts the filled 5f levels of neptunium too high and the empty ones too low, so the real gap may be much wider than r²SCAN's.", "r²SCAN+rVV10 can choose the wrong magnetic order, or give one to a crystal that really has none."], "caution": "The crystal's structure or ground state is in some doubt; see the notes after the results.", "structure": {"cell": {"a": 7.861, "b": 7.936, "c": 8.073, "alpha": 103.75, "beta": 90.95, "gamma": 119.02}, "sites": [["Rb", "1a", 0, 0, 0], ["Rb", "1a", 0.3342, 0.676, 0.0106], ["Ag", "1a", 0.8656, 0.765, 0.486], ["Np", "1a", 0.4199, 0.3341, 0.5107], ["Np", "1a", 0.4215, 0.8402, 0.5198], ["Np", "1a", 0.916, 0.3343, 0.5088], ["S", "1a", 0.1125, 0.7229, 0.6893], ["S", "1a", 0.1375, 0.2549, 0.6945], ["S", "1a", 0.2217, 0.4442, 0.3233], ["S", "1a", 0.2314, 0.9548, 0.3346], ["S", "1a", 0.5992, 0.712, 0.7018], ["S", "1a", 0.6196, 0.2326, 0.7007], ["S", "1a", 0.685, 0.3915, 0.3092], ["S", "1a", 0.7195, 0.9429, 0.3342]], "relaxed_in": "r²SCAN+rVV10", "starting_structure": "a calculated one from the Alexandria database"}, "values": {"filled_shells": {"Rb 4p": {"electrons_per_atom": 6.0, "centre_eV": -10.71, "lower_mark_eV": -11.0, "upper_mark_eV": -10.5}, "Ag 4d": {"electrons_per_atom": 9.8, "centre_eV": -3.24, "lower_mark_eV": -4.0, "upper_mark_eV": -1.3}, "Np 6d": {"electrons_per_atom": 2.3, "centre_eV": null, "lower_mark_eV": null, "upper_mark_eV": -1.9}, "Np 5f": {"electrons_per_atom": 3.9, "centre_eV": -1.13, "lower_mark_eV": -2.4, "upper_mark_eV": -0.5}, "S 3p": {"electrons_per_atom": 4.5, "centre_eV": -2.39, "lower_mark_eV": -3.8, "upper_mark_eV": -1.1}}, "shares_within_0.3_eV_of_the_valence_band_top_percent": {"S 3p": 47, "Np 5f": 34, "Ag 4d": 13, "Np 6d": 3, "the rest": 3}, "shares_within_0.3_eV_of_the_conduction_band_bottom_percent": {"Np 5f": 70, "S 3p": 23, "Np 6d": 3, "Ag 4d": 1, "the rest": 3}, "shares_of_the_highest_filled_state_percent": {"S 3p": 56, "Np 5f": 31, "Ag 4d": 10, "Np 6d": 1, "the rest": 2}, "shares_of_the_lowest_empty_state_percent": {"Np 5f": 66, "S 3p": 23, "Np 6d": 6, "Ag 4d": 2, "the rest": 3}, "other_spins_edge_below_the_valence_band_top_eV": 0.24, "other_spins_edge_above_the_conduction_band_bottom_eV": 1.03, "top_and_bottom_have_opposite_spins": false}, "ground_state": {"method": "r²SCAN+rVV10", "program": "our DFT code", "energy_above_hull_meV_per_atom": 113, "magnetic_order": "ferromagnetic", "kind_of_order_is_decided_in_this_method": false}, "notes_on_the_results": {"notes": ["Part of Np 6d lies far down, among the s bands, which pull its lower mark down to −12.3 eV, and can pull its centre too, which comes out at −4.50 eV, so neither is given as a value.", "The highest energy at which Rb 4p holds most of the states is −10.38 eV, and the next band begins 5.95 eV above that.", "The remaining notes are on the crystal's structure and ground state.", "The crystal's relaxation began in space group R3m with 14 atoms in the primitive cell, and didn't keep that symmetry.", "The magnetic order is undecided, since an order that lay near or below parallel spins in rougher runs has no final run on this structure."]}, "run_times": {"this_property": ["Our DFT code, r²SCAN+rVV10 single point with density of states (28 atoms, 36 k-points, 240-point k-mesh for the density of states, spin-polarised): 28 min on 32 vCPUs (Intel Xeon)."]}}